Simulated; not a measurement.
{"formula": "Cs2LiCrI6", "space_group": "P-3m1", "property": "refractive index and optical absorption", "method": {"name": "r²SCAN+U+rVV10 by independent particles, moved to HSE06's gap, without excitons, local fields, phonons or spin–orbit coupling", "program": "dft", "known_error": "We have no test on magnets, and in our tests on 54 other crystals with direct gaps over 1.2 eV, it missed the refractive index measured below the gap by 3% on average."}, "notes": ["In a magnet one shift for all transitions is crude, and those within an ion's own shell, which colour many such crystals, are missing. If p, d or f levels of I form a band edge, spin–orbit coupling mixes them, which can brighten a weak or forbidden transition, though not one that parity forbids, and can shrink the spread between polarisations.", "Spin–orbit coupling, which is left out, narrows the band gap by an estimated 0.07 eV, and may move the onsets by as much.", "The onsets share the error of HSE06's gap. In our tests on 44 magnetic insulators of 3d metals, HSE06 missed the measured gap, mostly an edge of absorption, by 0.7 eV on average, and was usually too wide.", "The remaining notes are on the crystal's structure and ground state.", "In our tests on five chlorides and bromides, the gap in r²SCAN with a U was up to 1.5 eV too narrow.", "r²SCAN+U+rVV10 can choose the wrong magnetic order, or give one to a crystal that really has none."], "caution": "Some of these results are doubtful; see the notes after them.", "values": {"refractive_index_at_long_wavelengths": 2.08, "electronic_permittivity": 4.34, "refractive_index_at_589_nm": 2.36, "refractive_index_at_589_nm_by_polarisation": {"across c": 2.4, "along c": 2.27}, "birefringence_at_long_wavelengths": 0.037, "birefringence_at_589_nm": 0.147, "abbe_number": null, "onset_of_direct_absorption_at_1_per_μm_eV": 2.25, "onset_above_band_gap_eV": 0.32, "onset_of_direct_absorption_at_10_per_μm_eV": 2.41, "direct_absorption_at_589_nm_per_μm": 0.034, "efficiency_of_an_ideal_solar_cell_0.5_μm_thick_by_direct_absorption_percent": 14.9}, "structure": {"cell": {"a": 8.036, "c": 6.849}, "sites": [["Cs", "2d", "1/3", "2/3", 0.2556], ["Li", "1a", 0, 0, 0], ["Cr", "1b", 0, 0, 0.5], ["I", "6i", 0.1626, 0.8374, 0.7326]], "relaxed_in": "r²SCAN+U+rVV10 (U = 1 eV on Cr)", "starting_structure": "a calculated one, made by putting other elements into a structure from the Materials Project or the Crystallography Open Database and relaxing it with the learned potential PET-OMat"}, "ground_state": {"method": "r²SCAN+U+rVV10", "program": "dft", "energy_above_hull_meV_per_atom": 0, "magnetic_order": "antiferromagnetic"}, "notes_on_the_results": {"notes": ["Every transition is moved up by 0.70 eV, which makes the least direct gap 2.04 eV, as in HSE06. The band gap in HSE06 is 1.93 eV, and without phonons nothing is absorbed between the two.", "The transition across r²SCAN+U+rVV10's least direct gap is forbidden or nearly so: its Kane energy 2|p|²/m is under 0.01 eV. The first transition at that point whose mean Kane energy is 1 eV or more lies 2.39 eV higher.", "Some polarisation reaches 1 per μm at 2.23 eV, and at 2.34 eV all of them do, a spread of 0.11 eV. By axis, it is first reached at 2.24 eV across c and 2.31 eV along c.", "Up to 9 eV, the mean ε₂, smoothed by 0.1 eV, has peaks of 3.3 at 2.6 eV, 0.81 at 3.6 eV, 4.9 at 4.5 eV and 6.6 at 7.8 eV.", "Light of 589 nm lies above the direct gap, so the index there is the real part of a complex one, which we haven't tested and which can change fast with the wavelength. The mean index rises by 0.2464 from 656 to 486 nm, for an Abbe number of 5.5, which doesn't count, since the crystal absorbs at or near those wavelengths.", "Sunlight (AM1.5G) offers 16.3 mA/cm² above the band gap of 1.93 eV, of which a film 500 nm thick on a mirror, with no reflection at its front, absorbs 10.0 by direct transitions. With only the radiative loss of a perfect absorber with that gap, a film's efficiency would be 14.9%.", "The order of its spins splits polarisations that the given structure makes alike, so the spread of the onsets is unsure, and the birefringence may owe something to that order."]}, "run_times": {"this_property": ["HSE06 single point with band energies (20 atoms, 16 k-points, bands at 5 k-points, spin-polarised): 1.9 min on 32 vCPUs (Intel Xeon).", "r²SCAN+U+rVV10 single point with independent-particle optics (20 atoms, 72 k-points, 275 bands, k·p interpolation between the k-points, spin-polarised): 2.1 min on 16 vCPUs (AMD EPYC).", "r²SCAN+U+rVV10 single point with independent-particle optics (20 atoms, 72 k-points, 1 k-point for the optics, 45 empty bands, spin-polarised): 63 s on 16 vCPUs (AMD EPYC).", "Together these used 1.9 vCPU-hours."]}}